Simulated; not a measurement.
{"formula": "HgZnSe2", "space_group": "Pmn2_1", "property": "piezoelectric response", "method": {"name": "r²SCAN+rVV10, from the Berry phases and stresses of strained cells, the Born charges and the vibrations at Γ, at 0 K, with the response to a field in r²SCAN", "program": "dft", "known_error": "In our tests of r²SCAN on three crystals like wurtzite, d₃₃ was 2 to 20% from the measured one, and a soft crystal's coefficients, or those whose electrons' and atoms' parts largely cancel, can be much further off."}, "notes": ["The coefficients are the independent ones of one domain, in Voigt's notation, with x along a and y in the plane of a and b. e is for a held strain, and d for a free crystal. Both change sign in the inverted crystal.", "The values leave out spin–orbit coupling."], "caution": "Some of these results are doubtful; see the notes after them.", "values": {"largest_longitudinal_e_C_per_m2": 0.28, "largest_longitudinal_d_pC_per_N": 5.8, "largest_shear_d_pC_per_N": 13.3, "size_of_hydrostatic_d_pC_per_N": 0.8, "largest_longitudinal_g_mV_m_per_N": 39.7, "largest_thickness_coupling_k2_percent": 0.6, "largest_shear_thickness_coupling_k2_percent": 2.0, "largest_clamped_film_e31f_C_per_m2": 0.35, "largest_harvesting_figure_GPa": 0.96, "e_C_per_m2": {"e15": 0.2, "e24": 0.2, "e31": 0.23, "e32": 0.18, "e33": -0.28}, "d_pC_per_N": {"d15": 13.3, "d24": 12.4, "d31": 3.8, "d32": 2.0, "d33": -5.1}, "elastic_constants_GPa": {"C11": 83.4, "C12": 51.4, "C13": 38.6, "C22": 90.7, "C23": 39.1, "C33": 100, "C44": 16.0, "C55": 15.4, "C66": 17.8}}, "structure": {"cell": {"a": 4.126, "b": 7.275, "c": 6.785}, "sites": [["Hg", "2a", 0, 0.0999, 0], ["Zn", "2a", 0, 0.4208, 0.4967], ["Se", "2a", 0, 0.1036, 0.6089], ["Se", "2a", 0, 0.4406, 0.134]], "relaxed_in": "r²SCAN+rVV10", "starting_structure": "a calculated one from the Alexandria database"}, "ground_state": {"method": "r²SCAN+rVV10", "program": "dft", "energy_above_hull_meV_per_atom": 33, "magnetic_order": "none"}, "notes_on_the_results": {"notes": ["The longitudinal e is largest in size along c, at −0.28 C/m². Of that, +0.93 comes from the electrons with the atoms held, and −1.21 from the atoms' shifts, to which the vibration at 150 cm⁻¹ (75% Se and 18% Hg, by kinetic energy) gives −0.65.", "A plate's most nearly longitudinal thickness vibration has a coupling k² of up to 0.6%, with the plate's normal along c. Along it, the static permittivity with the cell held is 14.5, and the stiffness against stretching is 100 GPa. A shear thickness vibration's k² is up to 2.0%, with the normal along b. Its motion is along (x, y, z) = (0.00, 0.00, 1.00), with an e of 0.20 C/m² in size and a stiffness at zero field of 16.0 GPa. The static permittivity along that normal is 13.5.", "In a film that its substrate holds in the plane, the transverse coefficient e₃₁,f, which is the charge on its faces for a stretch in the plane, is up to 0.35 C/m² in size, with the film's normal along (x, y, z) = (0.91, 0.00, 0.42). With that normal, e₃₁,f is −0.35 C/m² for a stretch along (x, y, z) = (−0.42, 0.00, 0.91), against −0.04 for one across that. Of the −0.35, +0.85 comes from the electrons with the atoms held, and −1.20 from the atoms' shifts. The harvesting figure e₃₁,f²/ε is up to 0.96 GPa, with the normal along (x, y, z) = (0.00, 0.90, 0.43), where e₃₁,f is 0.34 C/m² in size and the film's relative permittivity is 13.7.", "In size, the largest longitudinal d is 5.8 pC/N, along (x, y, z) = (0.86, 0.00, 0.51). The largest voltage coefficient g of a plate with electrodes on its faces, which is d over the free crystal's permittivity, both along its normal, is 39.7 mV m/N, along (x, y, z) = (0.85, 0.00, 0.52). The largest shear coefficient of any cut is 13.3 pC/N in size, with the field along a, and the shear in a plane that contains the field. The hydrostatic coefficient, which is the polarisation that an equal pressure on all sides gives, is 0.8 pC/N in size. For a field along the polar axis, in whichever sense gives the larger result, the least of the three principal strain coefficients is −3.8 pC/N.", "The electrons' and the atoms' parts largely cancel, so e and the figures that follow from it are rough.", "The lowest vibration at Γ, at 10 cm⁻¹, is too near zero to tell whether the crystal would distort.", "The remaining notes are on the crystal's structure and ground state.", "Another structure of this formula, one from Alexandria in space group I-42d, lies 17 meV per atom below the crystal.", "In r²SCAN+rVV10, a gap as narrow as this crystal's is often half the real one, or less."]}, "run_times": {"this_property": ["r²SCAN+rVV10 finite-difference Γ-point phonons with their ground state (8 atoms, 180 k-points): 72 s on 16 vCPUs (AMD EPYC).", "r²SCAN DFPT permittivity and Born charges with their ground state (8 atoms, 180 k-points, further k-points of its own for the field's response): 52 s on 16 vCPUs (AMD EPYC).", "r²SCAN+rVV10 single point with Berry-phase polarisation, 7 runs (8 atoms, 539 k-points): 15 to 63 s each on 16 vCPUs, summing to 3.5 min.", "Together these used 88 vCPU-minutes."]}}